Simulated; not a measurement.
{"formula": "ScNbPt2Sn2", "space_group": "Pmn2_1", "property": "band gap", "method": {"name": "HSE06, without phonons or spin–orbit coupling, but for the values that name the coupling", "program": "dft", "known_error": "In our tests on nine compounds of Pd, Pt or Ir without moments, none an oxide, fluoride or chloride, HSE06 missed the measured gap by 0.3 eV on average, either way."}, "notes": ["The change that spin–orbit coupling makes to the gap is from HSE06 made self-consistent with it.", "Coordinates of k are in the reciprocal axes of the conventional cell."], "caution": "The crystal's structure or ground state is in some doubt; see the notes after the results.", "structure": {"cell": {"a": 4.45, "b": 8.914, "c": 6.298}, "sites": [["Sc", "2a", 0, 0.1229, 0], ["Nb", "2a", 0, 0.6254, 0.009], ["Pt", "2a", 0, 0.3842, 0.2664], ["Pt", "2a", 0, 0.865, 0.2437], ["Sn", "2a", 0, 0.1219, 0.4953], ["Sn", "2a", 0, 0.6292, 0.5146]], "relaxed_in": "r²SCAN", "starting_structure": "a calculated one from the Open Quantum Materials Database"}, "values": {"band_gap_eV": 0.9, "gap_type": "indirect", "valence_top_at": "zone-boundary point k = (0, 0.5, 0)", "conduction_bottom_at": "zone-boundary point k = (0.5, 0, 0)", "least_direct_gap_eV": 1.18, "least_direct_gap_at": "Γ", "band_gap_with_spin_orbit_eV": 0.88, "least_direct_gap_with_spin_orbit_eV": 1.12}, "ground_state": {"method": "r²SCAN", "program": "dft", "energy_above_hull_meV_per_atom": 14, "band_gap_eV": 0.61, "band_gap_with_spin_orbit_eV": 0.58, "magnetic_order": "none"}, "notes_on_the_results": {"notes": ["The remaining notes are on the crystal's structure and ground state.", "The crystal lies 14 meV per atom above another structure of this formula, one from our own calculations in space group I-42d."]}, "run_times": {"this_property": ["HSE06 single point with band energies, 2 runs (12 atoms): 23 s (18 k-points, bands at 3 k-points) and 44 s (90 k-points, bands at 4 k-points) on 16 vCPUs (AMD EPYC).", "HSE06+SOC single point with band energies (12 atoms, 18 k-points, bands at 3 k-points): 78 s on 32 vCPUs (AMD EPYC).", "Together these used 59 vCPU-minutes."]}}